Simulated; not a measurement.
{"formula": "ZrTiCu", "space_group": "P4/mmm", "property": "electric field gradients and quadrupole couplings", "method": {"name": "r²SCAN", "program": "dft", "known_error": "In our tests on 74 crystals, 83 quadrupole couplings of various elements lay typically 10% from the measured ones, and within 25% four times in five, though small ones can be far off."}, "notes": ["The gradients are for atoms at rest. Vzz is the tensor's principal value of largest size. A coupling is the size of eQVzz/h, for the isotope's tabulated quadrupole moment Q (Stone, IAEA, INDC(NDS)-0833, 2021). A site's number counts its element's sites in the structure's order."], "caution": "Some of these results are doubtful; see the notes after them.", "values": {"sites": {"Zr": {"Vzz_1e21_V_per_m2": -2.73, "asymmetry": 0.0, "isotope": "91Zr", "quadrupole_coupling_size_MHz": 11.6, "highest_NQR_line_MHz": 3.48}, "Ti": {"Vzz_1e21_V_per_m2": 0.29, "asymmetry": 0.0, "isotope": "49Ti", "quadrupole_coupling_size_MHz": 1.71, "highest_NQR_line_MHz": 0.367}, "Cu1": {"Vzz_1e21_V_per_m2": -4.18, "asymmetry": 0.0, "Vzz_axis": "along c", "isotope": "63Cu", "quadrupole_coupling_size_MHz": 22.2, "highest_NQR_line_MHz": 11.1}, "Cu2": {"Vzz_1e21_V_per_m2": -2.73, "asymmetry": 0.0, "Vzz_axis": "along c", "isotope": "63Cu", "quadrupole_coupling_size_MHz": 14.5, "highest_NQR_line_MHz": 7.26}}}, "structure": {"cell": {"a": 3.093, "c": 10.81}, "sites": [["Zr", "2g", 0, 0, 0.3308], ["Ti", "2h", 0.5, 0.5, 0.145], ["Cu", "1a", 0, 0, 0], ["Cu", "1d", 0.5, 0.5, 0.5]], "relaxed_in": "r²SCAN", "starting_structure": "a calculated one from the Open Quantum Materials Database"}, "ground_state": {"method": "r²SCAN", "program": "dft", "energy_above_hull_meV_per_atom": 32, "magnetic_order": "none"}, "notes_on_the_results": {"notes": ["By Löwdin's projections, Cu1's d orbitals hold 9.66 electrons, and dxy + dx²−y² − (dxz + dyz)/2 − dz² is −0.02, with z along the axis of Vzz; Cu2's d orbitals hold 9.69 electrons, and dxy + dx²−y² − (dxz + dyz)/2 − dz² is −0.01, with z along the axis of Vzz. These counts move charge from anions to cations, so they compare only between sites with like neighbours, and to about 0.03 electron. A positive imbalance makes Vzz more positive, but uneven p orbitals, which aren't counted, often outweigh it.", "At Zr and Ti, a coarser mesh of k-points may change the gradient by up to a quarter, or by 0.04 × 10²¹ V/m² where it is small.", "The remaining notes are on the crystal's structure and ground state.", "Another structure of this formula, one from OQMD in space group P4/nmm, lies 22 meV per atom below the crystal."]}, "run_times": {"this_property": ["r²SCAN single point with electric field gradients (6 atoms, 3,920 k-points): 9 s on 16 vCPUs (AMD EPYC).", "r²SCAN single point with electric field gradients (6 atoms, 1,800 k-points): 33 s on 4 vCPUs (Intel Xeon).", "r²SCAN single point (6 atoms, 864 k-points): 18 s on 4 vCPUs (Intel Xeon).", "Together these used 5.8 vCPU-minutes."]}}